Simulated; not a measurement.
{"formula": "La3CoGa10", "space_group": "Pmmm", "property": "Bader charges", "method": {"name": "r²SCAN, with Bader's analysis of the density", "program": "our DFT code", "known_error": "In our tests on over 100 crystals, our DFT code's and VASP's mean charges of an element differed by 0.01 e in the median, and by about 0.3 e at most, in perchlorates, where our DFT code's match a calculation with all the electrons."}, "notes": ["Sites are numbered by element in the order of the structure's list, and are given only where an element's atoms differ by 0.05 e or more.", "A Bader charge is not an oxidation state: in a salt it's usually smaller, and in an alloy it also counts how the atoms share the space.", "Our own script averages the atoms' charges, and gives any maximum of the density on a bond between two like atoms of a non-metal or metalloid to those atoms.", "Electrons between the atoms, as in an electride, count as an atom's unless the density has a maximum there.", "The remaining notes are on the crystal's structure and ground state.", "r²SCAN puts the magnetic metals Cr, Fe and Co too low in energy beside many of their compounds, so one that has been made can seem unstable, most of all where that element is among its competing phases."], "structure": {"cell": {"a": 4.281, "b": 4.33, "c": 15.39}, "sites": [["La", "1a", 0, 0, 0], ["La", "2s", 0.5, 0, 0.2569], ["Co", "1d", 0.5, 0, 0.5], ["Ga", "2q", 0, 0, 0.418], ["Ga", "2r", 0, 0.5, 0.1589], ["Ga", "2r", 0, 0.5, 0.3177], ["Ga", "2t", 0.5, 0.5, 0.0811], ["Ga", "2t", 0.5, 0.5, 0.4181]], "relaxed_in": "r²SCAN", "starting_structure": "a guess, made by putting other elements into another crystal's structure, and relaxing or resizing it with learned potentials"}, "values": {"mean_charges_e": {"La": 1.43, "Co": -0.53, "Ga": -0.38}, "charges_of_unlike_sites_e": {"Ga1": 0.01, "Ga2": -0.67, "Ga3": -0.55, "Ga4": -0.67, "Ga5": 0.0}, "mean_basin_volumes_Å3": {"La": 23.2, "Co": 14.8, "Ga": 20.1}}, "ground_state": {"method": "r²SCAN", "program": "our DFT code", "energy_above_hull_meV_per_atom": 2, "magnetic_order": "none"}, "run_times": {"this_property": ["Our DFT code, r²SCAN single point with Bader charges (14 atoms, 324 k-points): 24 s on 16 vCPUs (AMD EPYC)."]}}